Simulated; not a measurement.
{"step": "SiF(CH3)2* → SiFCH3* + CH3*", "face": "Ru(0001)", "about": "Part of a network of reactions for the thermal atomic layer deposition of Ru on itself. The slab was cut from the crystal at rev-vdW-DF2's lattice (a = 2.711, c = 4.276 Å), and is 6.4 Å thick, with its lowest 50% of atoms held. In rev-vdW-DF2's tests of this slab with Cl, CO and an adatom, a finer k-mesh than the energies' moved an energy of adsorption by up to 0.01 eV (0.5%), a wider cell (where the site was the same) by 0.01 eV (0.6%), and more held layers by 0.07 eV (3.3%), where the percentages are of those energies' mean size.", "method": "Plane-wave PAW DFT in our DFT code. rev-vdW-DF2 made the structures and vibrations, from starts that learned potentials proposed, and r²SCAN+rVV10, optB88-vdW and RPBE are single points on those structures. optB88-vdW is close kin to rev-vdW-DF2, so their agreement shows little, and RPBE has no dispersion, so it binds large fragments too weakly. A star marks what is adsorbed. Each fragment is alone in its cell on a clean face, where a film that grows is crowded and rough. Energies are electronic, with no zero-point energy unless they say so. The slab is Ru64, with its lowest 32 atoms held, in a cell of 1.02 nm² by 25 Å, with a dipole correction. Its k-mesh is 2×2 shifted for structures and 3×3 shifted for energies, which are extrapolated from a Gaussian smearing of 0.2 eV. Each energy had a search for lower electronic states. rev-vdW-DF2's also tested for a magnet, and the other methods have spin only where it found one. Wavenumbers are with the slab held still, so by the reduced mass the stretch of a bond to one of its atoms is too low, by up to about half where that atom is much the lighter. Reactants and products are each at their lowest found, and apart, from runs that aren't among those timed here. Atoms count as bonded within 1.22 times the sum of their covalent radii plus 0.1 Å, and hollows of different stacking aren't told apart.", "search": "The learned potential PET-MAD began 18 scans and 40 guesses with the bonds half made, and refined the lowest, which it also tried at 24 other places. Another learned potential climbed from 32 copies of the lowest tops. DFT tried 4 of the lowest paths, and a lower one may exist. Moves between sites and conformers are taken to be faster than the step. One calculator jumped between all these structures, which is the likely cause of any warning on its trajectory's energy.", "known_errors": ["Against 15 barriers of small molecules on Ru, Rh, Ir and NiAl, derived from measurements (three are those of functionals that match molecular beams, one of them RPBE), the mean absolute error was 0.41 eV (46% of the mean size) in rev-vdW-DF2, 0.50 (55%) in r²SCAN+rVV10, 0.35 (39%) in optB88-vdW and 0.16 (18%) in RPBE. On average rev-vdW-DF2 put the 7 from the gas 0.56 eV (77%) too low, the 5 splittings on the surface 0.29 eV (31%) too low and the 3 recombinations 0.28 eV (22%) too high. In rev-vdW-DF2, 29 differences between them of over 0.2 eV (0.87 on average) were 58% off, and 86% had the right sign. So rev-vdW-DF2 missed our pass mark (0.2 eV and 25%, with differences under 50% off and 85% right in sign). RPBE met it. Trends between faces are barely tested. No measured case had a halogen, a precursor or a large ligand, or was on Mo or a silicide.", "A random 162 steps were searched again on PET-MAD alone, about three times as hard and from another seed. In rev-vdW-DF2 its top was over 0.1 eV lower (about 14% of a typical barrier) in 24, and that much higher in 11. Only 10 of the lower ones were converged saddles that lead to the products, and those were at most 0.5 eV lower.", "As a test of the program alone, VASP made r²SCAN+rVV10 single points on the same structures for 1099 steps of smaller fragments without spin. Its barriers differed from our DFT code's by a mean 0.004 eV (0.6% of their mean size), and by at most 0.03."], "outcome": "The top is a saddle that was converged on DFT's forces, with a negative curvature along its mode. DFT relaxations from its two sides gave the structures before and after it. Those could stop at 0.05 eV/Å, so either may be a shelf and no true minimum.", "top_above_the_reactants_eV": {"rev-vdW-DF2": 0.2, "r²SCAN+rVV10": 0.23, "optB88-vdW": 0.24, "RPBE": 0.25, "range": "0.05 eV, 22% of their mean size (0.04 eV without RPBE)"}, "reaction_energy_eV": {"rev-vdW-DF2": -0.47, "r²SCAN+rVV10": -0.46, "optB88-vdW": -0.35, "RPBE": -0.35, "range": "0.12 eV, 29% of their mean size (0.12 eV without RPBE)", "signs": "agree"}, "rates": {"about": "By transition-state theory, at kT/h over the highest in free energy of the top and the two sides, with no tunnelling, diffusion or count of equivalent paths. Where two fragments meet, a constant is per site, and is to be multiplied by both coverages. The adsorbate's atoms vibrate harmonically on a rigid slab, with imaginary modes and those under 50 cm⁻¹ raised to that, which understates the entropy of what is loosely bound.", "°C": [200, 300, 400], "forward": {"rev-vdW-DF2_zero_point_change_to_the_top_eV": -0.02, "rev-vdW-DF2_prefactor_over_the_top_at_300_°C_per_s": "3.0e+12", "log10_rate_constant_per_s": {"rev-vdW-DF2": [10.5, 10.9, 11.1], "r²SCAN+rVV10": [10.2, 10.6, 10.9], "optB88-vdW": [10.1, 10.5, 10.9], "RPBE": [10.0, 10.5, 10.8], "range": [0.5, 0.4, 0.3], "range_without_RPBE": [0.4, 0.4, 0.2]}}, "backward": {"rev-vdW-DF2_zero_point_change_to_the_top_eV": 0.05, "rev-vdW-DF2_prefactor_over_the_top_at_300_°C_per_s": "2.5e+12", "log10_rate_constant_per_s": {"rev-vdW-DF2": [4.7, 6.1, 7.0], "r²SCAN+rVV10": [4.5, 5.8, 6.8], "optB88-vdW": [5.6, 6.8, 7.6], "RPBE": [5.5, 6.7, 7.5], "range": [1.1, 1.0, 0.8], "range_without_RPBE": [1.1, 1.0, 0.8]}}}, "in_rev-vdW-DF2": {"apart": {"SiF(CH3)2*": "Si to 3 Ru; F to 1 Ru", "CH3*": "C to 3 Ru", "SiFCH3*": "Si to 3 Ru"}, "along_the_path": {"before": {"eV_against_the_top_on_the_structures_mesh": -0.2, "parting_C1–Si5_Å": 1.91, "bonded": "Si to 3 Ru; F to 1 Ru"}, "top": {"eV_against_the_top_on_the_structures_mesh": 0.0, "parting_C1–Si5_Å": 2.21, "bonded": "C to 1 Ru; Si to 3 Ru"}, "after": {"eV_against_the_top_on_the_structures_mesh": -0.38, "parting_C1–Si5_Å": 2.93, "bonded": "C to 2 Ru; H to 1 Ru; Si to 3 Ru"}}, "at_the_top": {"bonds_to_the_slab_Å": {"C1–Ru(s)": [2.3], "Si5–Ru(s)": [2.4, 2.44, 3.01]}, "own_bonds_Å": {"C1–Si5": 2.21, "Si5–C6": 1.88, "Si5–F10": 1.65}, "bader_charge_e": 0.09, "bader_charges_e": {"C1": -0.46, "Si5": 1.98, "C6": -0.71, "F10": -0.87}, "work_function_eV": {"clean": 5.3, "with_it": 4.87}, "d_band_centre_of_the_bonded_atoms_when_clean_eV": -1.46, "largest_move_of_a_slab_atom_Å": 0.13, "wavenumbers_cm-1": "132i 31 89 135 141 170 177 212 241 256 341 372 586 674 712 735 763 781 1192 1229 1351 1381 1387 1400 2746 2914 2927 3008 3017 3021", "structure_Å": "C1 0.00 0.00 2.32; H2 0.69 0.08 3.18; H3 -0.96 -0.39 2.67; H4 -0.13 1.08 2.05; Si5 1.30 -1.76 2.04; C6 0.46 -2.75 3.40; H7 0.42 -2.18 4.35; H8 -0.56 -3.04 3.10; H9 1.03 -3.67 3.57; F10 2.63 -1.12 2.78; Ru(s) 0.40 -0.55 0.13; Ru(s) 1.80 -2.94 0.02; Ru(s) 3.17 -0.57 0.00"}}, "run_times": ["a search for a fragment's poses with the learned potential PET-MAD (74 atoms): 482 s on 16 vCPUs (Intel Xeon).", "a search for a step's saddles with the learned potential PET-MAD (74 atoms): 770 s on 16 vCPUs (AMD EPYC).", "rev-vdW-DF2 search for a saddle and its ends in our DFT code, with the learned potential PET-MAD choosing the steps, 2 runs (74 atoms): 373 to 2,137 s each on 16 vCPUs (AMD EPYC, Intel Xeon).", "rev-vdW-DF2 relaxation of a slab in our DFT code (64 atoms): 29 s on 16 vCPUs (AMD EPYC).", "rev-vdW-DF2 single point on a slab in our DFT code, with a search for lower electronic states, 3 runs (64 to 74 atoms): 18 to 427 s each on 16 vCPUs (AMD EPYC, Intel Xeon).", "r²SCAN+rVV10 single point on a slab in our DFT code, with a search for lower electronic states, 2 runs (64 to 74 atoms): 115 to 275 s each on 16 vCPUs (AMD EPYC, Intel Xeon).", "optB88-vdW single point on a slab in our DFT code, with a search for lower electronic states, 2 runs (64 to 74 atoms): 35 to 67 s each on 16 vCPUs (AMD EPYC).", "RPBE single point on a slab in our DFT code, with a search for lower electronic states, 2 runs (64 to 74 atoms): 31 to 65 s each on 16 vCPUs (AMD EPYC).", "searches for saddles and their ends with a learned potential, and not DFT (74 atoms): 32 s on one shared H100.", "rev-vdW-DF2 force constants of an adsorbate by finite differences in our DFT code, 2 runs (74 atoms): 432 to 815 s each on 16 vCPUs (AMD EPYC, Intel Xeon)."]}